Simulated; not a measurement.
{"formula": "Ca8Mn3N8", "space_group": "C2/m", "property": "electric field gradients and quadrupole couplings", "method": {"name": "r²SCAN", "program": "dft", "known_error": "In our tests on 74 crystals, none a known magnet or with a U, 83 quadrupole couplings lay typically 10% from the measured ones, but small ones can be far off, and in four salts with nearly degenerate d orbitals Fe's Mössbauer splittings were mostly 1.6 to 3 times too large."}, "notes": ["The gradients are for atoms at rest. Vzz is the tensor's principal value of largest size. A coupling is the size of eQVzz/h, for the isotope's tabulated quadrupole moment Q (Stone, IAEA, INDC(NDS)-0833, 2021). A site's number counts its element's sites in the structure's order.", "The gradients are those of the magnetic state, whose order, uneven filling of the orbitals or slight distortion can give a site a gradient or an asymmetry that the structure's symmetry forbids. Where it makes a site's atoms differ, the largest is given. An NQR line leaves out the hyperfine field of that order, which would split it.", "The remaining notes are on the crystal's structure and ground state.", "r²SCAN can give a metal moments that are too large, or that the real one lacks, and can choose the wrong order."], "caution": "Some of these results are doubtful; see the notes after them.", "values": {"sites": {"Ca1": {"Vzz_1e21_V_per_m2": -3.23, "asymmetry": 0.9, "isotope": "43Ca", "quadrupole_coupling_size_MHz": 3.19, "highest_NQR_line_MHz": 0.623}, "Ca2": {"Vzz_1e21_V_per_m2": 4.6, "asymmetry": 0.53, "isotope": "43Ca", "quadrupole_coupling_size_MHz": 4.53, "highest_NQR_line_MHz": 0.943}, "Ca3": {"Vzz_1e21_V_per_m2": 4.09, "asymmetry": 0.05, "isotope": "43Ca", "quadrupole_coupling_size_MHz": 4.03, "highest_NQR_line_MHz": 0.864}, "Ca4": {"Vzz_1e21_V_per_m2": -4.24, "asymmetry": 0.71, "isotope": "43Ca", "quadrupole_coupling_size_MHz": 4.18, "highest_NQR_line_MHz": 0.849}, "Mn1": {"Vzz_1e21_V_per_m2": -26.3, "asymmetry": 0.09, "Vzz_axis": "towards a neighbouring N", "isotope": "55Mn", "quadrupole_coupling_size_MHz": 210, "highest_NQR_line_MHz": 62.8}, "Mn2": {"Vzz_1e21_V_per_m2": -2.76, "asymmetry": 0.07, "Vzz_axis": "towards a neighbouring N", "isotope": "55Mn", "quadrupole_coupling_size_MHz": 22.1, "highest_NQR_line_MHz": 6.61}, "N1": {"Vzz_1e21_V_per_m2": -0.47, "asymmetry": 0.22, "isotope": "14N", "quadrupole_coupling_size_MHz": 0.232, "highest_NQR_line_MHz": 0.187}, "N2": {"Vzz_1e21_V_per_m2": 0.98, "asymmetry": 0.8, "isotope": "14N", "quadrupole_coupling_size_MHz": 0.482, "highest_NQR_line_MHz": 0.458}, "N3": {"Vzz_1e21_V_per_m2": -1.32, "asymmetry": 0.73, "isotope": "14N", "quadrupole_coupling_size_MHz": 0.655, "highest_NQR_line_MHz": 0.611}, "N4": {"Vzz_1e21_V_per_m2": -0.42, "asymmetry": 0.84, "isotope": "14N", "quadrupole_coupling_size_MHz": 0.206, "highest_NQR_line_MHz": 0.198}}}, "structure": {"cell": {"a": 17.885, "b": 4.962, "c": 7.204, "beta": 107.05}, "sites": [["Ca", "4i", 0.0927, 0, 0.4728], ["Ca", "4i", 0.1682, 0, 0.9614], ["Ca", "4i", 0.3033, 0, 0.6938], ["Ca", "4i", 0.47, 0, 0.2535], ["Mn", "2a", 0, 0, 0], ["Mn", "4i", 0.3104, 0, 0.2922], ["N", "4i", 0.0302, 0, 0.7696], ["N", "4i", 0.2182, 0, 0.3225], ["N", "4i", 0.3226, 0, 0.0659], ["N", "4i", 0.3944, 0, 0.4973]], "relaxed_in": "r²SCAN", "starting_structure": "a calculated one from the Materials Project"}, "ground_state": {"method": "r²SCAN", "program": "dft", "energy_above_hull_meV_per_atom": 39, "magnetic_order": "ferrimagnetic"}, "notes_on_the_results": {"notes": ["By Löwdin's projections, Mn1's d orbitals hold 5.40 electrons, and dxy + dx²−y² − (dxz + dyz)/2 − dz² is −0.27, with z along the axis of Vzz; Mn2's d orbitals hold 5.57 electrons, and dxy + dx²−y² − (dxz + dyz)/2 − dz² is +0.27, with z along the axis of Vzz. These counts move charge from anions to cations, so they compare only between sites with like neighbours, and to about 0.03 electron. A positive imbalance makes Vzz more positive, but uneven p orbitals, which aren't counted, often outweigh it.", "At Ca1, Ca2, Ca3, Ca4, N1, N2, N3 and N4, a coarser mesh of k-points may change the gradient by up to a quarter, or by 0.04 × 10²¹ V/m² where it is small.", "Where the asymmetry is near 1, Vzz's sign and axis say little.", "The remaining notes are on the crystal's structure and ground state.", "Without a U, r²SCAN may turn an insulating nitride with moments into a metal: in our tests HSE06 opened a gap of over 0.3 eV in 12 of 40 such metals."]}, "run_times": {"this_property": ["r²SCAN single point with electric field gradients, 2 runs (19 atoms, spin-polarised): 61 s (336 k-points) and 2.0 min (648 k-points) on 16 vCPUs (AMD EPYC).", "r²SCAN single point (19 atoms, 336 k-points, spin-polarised): 70 s on 16 vCPUs (AMD EPYC).", "Together these used 66 vCPU-minutes."]}}